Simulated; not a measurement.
{"formula": "C5H6FN3O3", "space_group": "P2_1/m", "property": "spin–orbit splittings at the band edges", "method": {"name": "r²SCAN with spin–orbit coupling", "program": "dft", "known_error": "In our tests on 11 semiconductors with no atom heavier than tellurium, r²SCAN's split-off energies were typically 5% under the measured ones (in Carrier and Wei, arXiv:cond-mat/0403409), while its gaps are usually too narrow, and its spin splittings have had only one test against measurement (Sakano et al., arXiv:1205.3005)."}, "notes": ["The bands, and so the gap, were made self-consistent with spin–orbit coupling, with no atom moved.", "The crystal has an inversion, which with time reversal keeps every level twofold, so no band's spins are split.", "Coordinates of k are in the reciprocal axes of the conventional cell.", "The remaining notes are on the crystal's structure and ground state.", "In a crystal of molecules, the gap in r²SCAN+rVV10 was typically 35 to 45% narrower than by G₀W₀ in our tests."], "structure": {"cell": {"a": 6.788, "b": 5.876, "c": 8.326, "beta": 91.46}, "sites": [["C", "2e", 0.001, 0.25, 0.0145], ["C", "2e", 0.0101, 0.25, 0.3473], ["C", "2e", 0.1792, 0.25, 0.2657], ["C", "2e", 0.4815, 0.25, 0.7646], ["C", "2e", 0.821, 0.25, 0.2662], ["H", "2e", 0.3006, 0.25, 0.0352], ["H", "2e", 0.3242, 0.25, 0.3228], ["H", "2e", 0.3381, 0.25, 0.7008], ["H", "2e", 0.6319, 0.25, 0.5531], ["H", "2e", 0.7009, 0.25, 0.034], ["H", "2e", 0.7748, 0.25, 0.7324], ["O", "2e", 0.49, 0.25, 0.9146], ["O", "2e", 0.6594, 0.25, 0.332], ["O", "2e", 0.999, 0.25, 0.8662], ["N", "2e", 0.1732, 0.25, 0.1025], ["N", "2e", 0.6393, 0.25, 0.6757], ["N", "2e", 0.8319, 0.25, 0.1012], ["F", "2e", 0.0133, 0.25, 0.5087]], "relaxed_in": "r²SCAN+rVV10", "starting_structure": "a measured one from the Crystallography Open Database"}, "values": {"r²SCAN_gap_without_the_coupling_eV": 3.53, "r²SCAN_gap_with_the_coupling_eV": 3.53, "valence_top_at": "zone-boundary point k = (0.5, 0, −0.5)", "conduction_bottom_at": "near k = (0, 0.33, 0)", "valence_spin_splitting_meV": 0, "valence_spin_splitting_coefficient_α_eV_Å": 0, "conduction_spin_splitting_meV": 0, "conduction_spin_splitting_coefficient_α_eV_Å": 0}, "ground_state": {"method": "r²SCAN+rVV10", "program": "dft", "energy_above_hull_meV_per_atom": 162, "magnetic_order": "none"}, "notes_on_the_results": {"notes": ["Without the coupling, neither edge is a threefold level that lies clear of the other bands, so no split-off energy is given.", "The remaining notes are on the crystal's structure and ground state.", "Its volume ends 6% smaller than in the measured structure from which it began. The calculation leaves out thermal and zero-point expansion."]}, "run_times": {"this_property": ["r²SCAN single point (36 atoms, 36 k-points): 12 s on 4 vCPUs (AMD EPYC).", "r²SCAN single point (36 atoms, 120 k-points): 10 s on 16 vCPUs (AMD EPYC).", "r²SCAN single point with band energies, 3 runs (36 atoms, 36 k-points): from 6 s (bands at 8 k-points) to 9 s (bands at 77 k-points) on 16 vCPUs (AMD EPYC), summing to 22 s.", "r²SCAN+SOC single point with band energies (36 atoms, 36 k-points, with a search for the band edges over many further k-points): 16 s on 16 vCPUs (AMD EPYC).", "Together these used 14 vCPU-minutes."]}}